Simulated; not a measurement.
{"formula": "ScSn3", "space_group": "Cmcm", "property": "plasma frequency and Fermi velocity", "method": {"name": "r²SCAN", "program": "The DFT code and BoltzTraP2 26.3.1", "known_error": "In our tests on 28 metals, its plasma frequencies missed the measured ones by 13% in the median and were mostly too high, most of all in the magnets Fe and FeSn, at 1.7 and 2.6 times the measured."}, "notes": ["BoltzTraP2 interpolated the bands from 1199 irreducible k-points. The sums over the Fermi surface are at 300 K, without spin–orbit coupling. The plasma frequency is Drude's, unscreened. All electrons are taken to have one mean free path λ, which isn't calculated. Correlations that make electrons heavier are left out.", "The remaining notes are on the crystal's structure and ground state.", "r²SCAN puts grey tin, the reference for Sn, about 0.1 eV per atom too far below white tin, the metal (against the real difference in Mehl et al., arXiv:2010.07168). So a metal's formation energy can be about 0.1 eV too high for each Sn atom, as our fit to measured intermetallics also finds, with a wide scatter. That changes its energy above the hull only where elemental Sn is a competing phase."], "structure": {"cell": {"a": 4.289, "b": 21.336, "c": 4.317}, "sites": [["Sc", "4c", 0, 0.0759, 0.25], ["Sn", "4c", 0, 0.4531, 0.25], ["Sn", "4c", 0, 0.6813, 0.25], ["Sn", "4c", 0, 0.8184, 0.25]], "relaxed_in": "r²SCAN", "starting_structure": "a calculated one from the Alexandria database"}, "values": {"plasma_frequency_eV": 4.55, "rms_fermi_velocity_1e5_m_per_s": 6.99, "resistivity_times_mean_free_path_1e-16_ohm_m2": 18.4, "lowest_plasma_frequency_eV": 3.4, "highest_plasma_frequency_eV": 5.04, "resistivity_times_mean_free_path_along_best_axis_1e-16_ohm_m2": 15.6, "resistivity_times_mean_free_path_along_worst_axis_1e-16_ohm_m2": 28.8}, "ground_state": {"method": "r²SCAN", "program": "dft", "energy_above_hull_meV_per_atom": 27, "magnetic_order": "none"}, "notes_on_the_results": {"notes": ["The plasma frequency is 5.04 eV along c, 5.02 along a and 3.40 along b, with a root mean square of 4.55. On their own k-mesh, these sums have 0.40 states per eV and atom at the Fermi level.", "The resistivity times λ is 15.6 × 10⁻¹⁶ Ω m² along a, 15.7 along c and 28.8 along b, with a harmonic mean of 18.4."]}, "run_times": {"this_property": ["r²SCAN single point with band energies (8 atoms, 270 k-points, bands at 85 k-points): 22 s on 4 vCPUs (AMD EPYC).", "r²SCAN single point with band energies, 6 runs (8 atoms, 270 k-points): from 9 s (bands at 192 k-points) to 23 s (bands at 1,199 k-points) on 16 vCPUs (AMD EPYC), summing to 80 s.", "BoltzTraP2, band interpolation and Boltzmann transport, 4 runs (8 atoms): from 7 s (4 bands, 85 irreducible k-points) to 14 s (5 bands, 1,199 irreducible k-points) on 4 vCPUs (AMD EPYC), summing to 38 s.", "Together these used 25 vCPU-minutes."]}}